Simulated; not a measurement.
{"formula": "SrRu3O9", "space_group": "P2_1/m", "property": "orbital make-up of the electronic states", "method": {"name": "r²SCAN, with Löwdin's projections of the states", "program": "our DFT code", "known_error": "In our tests on 61 crystals, our DFT code and VASP agreed within 0.05 eV on a centre and 1 point on a share nine times in ten, but another choice of orbitals often changes a share by 10 to 60% of itself, and typically moves a centre by 0.1 eV, or by 0.3 for an early metal's d and 0.7 for a metal's p."}, "notes": ["Our DFT code projects the states on free atoms' orbitals, made orthogonal by Löwdin's method, and our own script averages over energy, so counts and shares are approximate.", "A shell's centre is the mean energy of the middle 80% of its filled states, over all its element's atoms, and its marks are the means around their 10% and 90% points. Its count includes its share of the bonds, so a formally empty shell has one too.", "What a shell has below the lowest energy that is counted, as in the 2s bands of N, O and F, is left out, so its count can be short.", "Energies are from the Fermi level, and states are counted down to −12 eV. A shell may have gaps between its marks, so its centre is a mean and needn't be a level. Weight in a distant band can pull a mark far out, and the centre too.", "Densities of states are of both spins, and are converged to about 5%, except beside narrow peaks and in dips. Those at the Fermi level are averaged over about 0.1 eV, so beside a steep edge they take in its tail.", "The rest of the states lies in shells that aren't named, such as most elements' outer s, or in no orbital, as between the atoms. Most metals' empty p shells aren't projected on, so their neighbours' counts and shares take in part of that weight.", "The empty d shell of Sr is projected on for the shares, and not for the counts.", "The d shell of Sr is wide enough to take in part of the neighbours' states, so its weight at the Fermi level can be too high.", "The remaining notes are on the crystal's structure and ground state.", "A non-collinear magnetic order, of which none was calculated, may be lower.", "Without a U, r²SCAN can turn an insulating oxide or halide with moments into a metal.", "r²SCAN can give a metal moments that are too large, or that the real one lacks, and can choose the wrong order."], "caution": "The crystal's structure or ground state is in some doubt; see the notes after the results.", "structure": {"cell": {"a": 5.444, "b": 7.406, "c": 7.882, "beta": 94}, "sites": [["Sr", "2e", 0.0367, 0.25, 0.4384], ["Ru", "2a", 0, 0, 0], ["Ru", "4f", 0.4672, 0.0019, 0.6951], ["O", "2e", 0.0685, 0.25, 0.99], ["O", "2e", 0.3815, 0.25, 0.6828], ["O", "2e", 0.4478, 0.25, 0.301], ["O", "4f", 0.1646, 0.5472, 0.7913], ["O", "4f", 0.2829, 0.5361, 0.4736], ["O", "4f", 0.3012, 0.5372, 0.1244]], "relaxed_in": "r²SCAN", "starting_structure": "a calculated one from the Alexandria database"}, "values": {"filled_shells": {"Ru 4d": {"electrons_per_atom": 5.5, "centre_eV": -4.69, "lower_mark_eV": -7.5, "upper_mark_eV": -0.7}, "O 2p": {"electrons_per_atom": 4.8, "centre_eV": -3.72, "lower_mark_eV": -6.8, "upper_mark_eV": -1.2}}, "states_at_the_fermi_level_per_eV_per_atom": 0.38, "mean_states_per_eV_per_atom_in_ranges_from_the_fermi_level": {"−1.5 to 0 eV": 0.4, "−0.3 to 0 eV": 0.42, "0 to 0.3 eV": 0.26, "0 to 1.5 eV": 0.51}, "shares_at_the_fermi_level_percent": {"O 2p": 57, "Ru 4d": 40, "the rest": 2}, "states_at_the_fermi_level_per_eV_per_atom_of_its_element": {"Sr 4d": 0.023, "Ru 4d": 0.66, "O 2p": 0.32}}, "ground_state": {"method": "r²SCAN", "program": "our DFT code", "energy_above_hull_meV_per_atom": 53, "magnetic_order": "antiferromagnetic"}, "notes_on_the_results": {"notes": ["Within 1.5 eV of the Fermi level the density of states, per eV and atom and averaged over about 0.1 eV, is highest (1.04) at +1.05 eV. It stays above half of that from +0.73 to +1.38 eV. Within 1.5 eV of the Fermi level it is lowest (0.028) at +0.35 eV.", "The remaining notes are on the crystal's structure and ground state.", "The ground state leaves out spin–orbit coupling, which is strong on Ru, and can change or remove the moments, and with them the order and any gap."]}, "run_times": {"this_property": ["Our DFT code, r²SCAN single point with density of states, 2 runs (52 atoms, 105 k-points, 540-point k-mesh for the density of states, spin-polarised): 5.0 to 6.0 min each on 16 vCPUs (AMD EPYC).", "Of these, the runs added for the analysis of the shells (methods run: r²SCAN) used 81 vCPU-minutes.", "Of these, the runs added for the analysis of the Fermi level (methods run: r²SCAN) used 96 vCPU-minutes.", "A calculation may also rest on runs that weren't added for it."]}}